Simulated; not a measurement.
{"formula": "MgIr5Zn6", "space_group": "Immm", "property": "electric field gradients and quadrupole couplings", "method": {"name": "r²SCAN", "program": "dft", "known_error": "These runs use's own PAW data, which differ from the ground state's."}, "notes": ["The gradients are for atoms at rest. Vzz is the tensor's principal value of largest size. A coupling is the size of eQVzz/h, for the isotope's tabulated quadrupole moment Q (Stone, IAEA, INDC(NDS)-0833, 2021). A site's number counts its element's sites in the structure's order.", "Spin–orbit coupling is left out, which can move the gradients at and beside Ir. In our tests it moved some heavy elements' by next to nothing, and Bi's in Bi₂Se₃ by over half."], "caution": "Some of these results are doubtful; see the notes after them.", "structure": {"cell": {"a": 4.257, "b": 6.078, "c": 12.797}, "sites": [["Mg", "2a", 0, 0, 0], ["Ir", "2d", 0.5, 0, 0.5], ["Ir", "4i", 0, 0, 0.3355], ["Ir", "4j", 0.5, 0, 0.1568], ["Zn", "4h", 0, 0.2364, 0.5], ["Zn", "8l", 0, 0.2566, 0.1732]], "relaxed_in": "r²SCAN", "starting_structure": "a calculated one from the Alexandria database"}, "values": {"sites": {"Mg": {"Vzz_1e21_V_per_m2": 1.03, "asymmetry": 0.46, "isotope": "25Mg", "quadrupole_coupling_size_MHz": 4.98, "highest_NQR_line_MHz": 1.44}, "Ir1": {"Vzz_1e21_V_per_m2": 10.1, "asymmetry": 0.37, "Vzz_axis": "along b", "isotope": "191Ir", "quadrupole_coupling_size_MHz": 200, "highest_NQR_line_MHz": 102}, "Ir2": {"Vzz_1e21_V_per_m2": -3.83, "asymmetry": 0.96, "Vzz_axis": "along b", "isotope": "191Ir", "quadrupole_coupling_size_MHz": 75.6, "highest_NQR_line_MHz": 43.2}, "Ir3": {"Vzz_1e21_V_per_m2": -5.46, "asymmetry": 0.49, "Vzz_axis": "along b", "isotope": "191Ir", "quadrupole_coupling_size_MHz": 108, "highest_NQR_line_MHz": 56.0}, "Zn1": {"Vzz_1e21_V_per_m2": 3.9, "asymmetry": 0.56, "isotope": "67Zn", "quadrupole_coupling_size_MHz": 11.5, "highest_NQR_line_MHz": 3.27}, "Zn2": {"Vzz_1e21_V_per_m2": 2.66, "asymmetry": 0.37, "isotope": "67Zn", "quadrupole_coupling_size_MHz": 7.83, "highest_NQR_line_MHz": 2.29}}}, "ground_state": {"method": "r²SCAN", "program": "dft", "energy_above_hull_meV_per_atom": 49, "magnetic_order": "none"}, "notes_on_the_results": {"notes": ["At Ir2, a coarser mesh of k-points changes the gradient by 8%.", "At Ir3, a coarser mesh of k-points changes the gradient by 5%.", "By Löwdin's projections in the DFT code, Ir1's d orbitals hold 8.55 electrons, and dxy + dx²−y² − (dxz + dyz)/2 − dz² is −0.23, with z along the axis of Vzz; Ir2's d orbitals hold 8.49 electrons, and dxy + dx²−y² − (dxz + dyz)/2 − dz² is 0.00, with z along the axis of Vzz; Ir3's d orbitals hold 8.59 electrons, and dxy + dx²−y² − (dxz + dyz)/2 − dz² is +0.10, with z along the axis of Vzz. These counts move charge from anions to cations, so they compare only between sites with like neighbours, and to about 0.03 electron. A positive imbalance makes Vzz more positive, but uneven p orbitals, which aren't counted, often outweigh it.", "The gradient at Ir1, Ir2 and Ir3 is less sure than the known error says.", "At Mg, Zn1 and Zn2, a coarser mesh of k-points may change the gradient by up to a quarter, or by 0.04 × 10²¹ V/m² where it is small.", "Where the asymmetry is near 1, Vzz's sign and axis say little."]}, "run_times": {"this_property": ["r²SCAN single point with electric field gradients (12 atoms, 1,125 k-points): 50 s on 4 vCPUs (Intel Xeon).", "r²SCAN single point with electric field gradients on a coarser k-mesh as a check (12 atoms, 540 k-points): 42 s on 4 vCPUs (Intel Xeon).", "r²SCAN single point (12 atoms, 540 k-points): 60 s on 4 vCPUs (Intel Xeon).", "Together these used 10 vCPU-minutes."]}}